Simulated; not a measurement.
{"formula": "Mn2Ni3Ge", "space_group": "R-3m", "property": "optical response and colour of a metal", "method": {"name": "r²SCAN", "program": "dft", "known_error": "In our tests on 21 metals, its reflectance near 633 nm missed the measured one by 4 percentage points in the median, but by 19 to 28 in copper, TiN and AuAl₂, and in an earlier test by 38 in VN."}, "notes": ["The spectrum is that of independent particles, without local fields or spin–orbit coupling. The free electrons' damping isn't calculated, but taken as 0.1 eV. The transitions between bands are smeared by 0.1 eV, and their lifetimes, which would smooth peaks and dips, are left out.", "A reflectance is a flat surface's at normal incidence, and the colour is that of its mirror reflection in daylight. They and ε are means over polarisations. The film is free-standing and has that mean ε, and the sunlight is AM1.5G. The sphere is far smaller than the wavelength, and a value for a range is a mean over photon energy.", "These are the figures of the magnetic order that is given, and can change much with that order. The plasma energy and colour can be far off if the moments are false.", "The lowest plasmon is taken as the first energy at which ε₁ rises through zero with an ε₂ under 2, or under 5 if that zero is sharp. The strongest peak of energy loss can lie far higher. Over 8 eV ε₁ often grazes zero, so the plasmon can be many eV wide, and another zero could have counted. Its energy hasn't been tested against measurement.", "The remaining notes are on the crystal's structure and ground state.", "r²SCAN can give a metal moments that are too large, or that the real one lacks, and can choose the wrong order.", "r²SCAN's large moments on Mn made several metals' volumes over 5% too large in our tests."], "values": {"unscreened_plasma_energy_of_free_electrons_eV": 2.88, "least_unscreened_plasma_energy_over_polarisations_eV": 2.53, "polarisation_of_plasmon_and_onset": "along c", "lowest_plasmon_eV": 18.39, "interband_onset_eV": null, "reflectance_percent": {"450 nm": 52, "550 nm": 57, "633 nm": 57, "650 nm": 58}, "permittivity_at_633_nm": {"ε1": -2.5, "ε2": 22}, "interband_ε2": {"0.5 eV": 83, "0.75 eV": 48, "1 eV": 41, "1.25 eV": 37, "1.5 eV": 29, "2 eV": 21, "3 eV": 15, "5 eV": 6.8}, "plasmonic_quality_−ε1/ε2_at_633_nm": 0.12, "colour_CIELAB": {"L*": 80, "a*": -1, "b*": 3, "C*": 3}, "sunlight_absorbed_by_an_opaque_piece_percent": 40, "daylight_through_a_10_nm_film_percent": 22, "width_of_hyperbolic_range_eV": 0.0, "absorption_of_a_small_sphere_in_water_um2_per_um3": {"400 to 700 nm": 15, "700 to 1350 nm": 4.4}, "mean_interband_ε2_from_800_to_2500_nm": 44}, "structure": {"cell": {"a": 4.825, "c": 11.181}, "sites": [["Mn", "6c", 0, 0, 0.3776], ["Ni", "9d", 0.5, 0, 0.5], ["Ge", "3a", 0, 0, 0]], "relaxed_in": "r²SCAN", "starting_structure": "a calculated one from the Alexandria database"}, "ground_state": {"method": "r²SCAN", "program": "dft", "energy_above_hull_meV_per_atom": 9, "magnetic_order": "antiferromagnetic"}, "notes_on_the_results": {"notes": ["The free electrons' plasma energy is 2.88 eV (2.5 across c and 3.5 along c). The plasmon is given for light polarised along c, where the crystal conducts best. That polarisation's ε₁ first rises through zero at 0.21 eV, but with an ε₂ of 249 that is too damped to count as a plasmon. The lowest zero that is sharp, or has little loss, is the plasmon at 18.39 eV.", "For light polarised along c, the ε₂ of the transitions between bands is already over 1 at 0.3 eV, the lowest energy that is looked at, so no onset is given. A clear window, in which it stays under 1 just above the plasmon, is looked for only where the plasmon lies under 5 eV.", "At 633 nm, depending on the polarisation, it reflects 55% across c and 60% along c, a contrast of 5 points.", "The absorption of a small sphere of it in water has no strong, clear peak between 0.5 and 5 eV, but rises to 65 μm² per μm³ by 5 eV. The sphere's plasmon needs ε₁ near −3.5 and a small ε₂.", "From 0.53 eV to 1.14 eV, ε₁ is negative for one polarisation and positive for another, and that is the widest of several such stretches. But to count as hyperbolic it has to be larger in size than ε₂ in both, and no such range is 0.05 eV wide. Within that stretch it comes nearest at 0.96 eV, where ε is 16 + 45i across c and −15 + 29i along c.", "The remaining notes are on the crystal's structure and ground state.", "The crystal lies 9 meV per atom above another structure of this formula, one from our own calculations in space group P6_3/mmc."]}, "run_times": {"this_property": ["r²SCAN single point with independent-particle optics (6 atoms, 11×11×11 k-mesh, 50 empty bands, k·p interpolation between the k-points, spin-polarised): 34 min on 4 vCPUs (AMD EPYC)."]}}